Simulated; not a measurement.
{"formula": "La6Ag2Al", "space_group": "Immm", "property": "electric field gradients and quadrupole couplings", "method": {"name": "r²SCAN", "program": "dft", "known_error": "In our tests on 74 crystals, none a known magnet or with a U, 83 quadrupole couplings lay typically 10% from the measured ones, but small ones can be far off, and in four salts with nearly degenerate d orbitals Fe's Mössbauer splittings were mostly 1.6 to 3 times too large."}, "notes": ["The gradients are for atoms at rest. Vzz is the tensor's principal value of largest size. A coupling is the size of eQVzz/h, for the isotope's tabulated quadrupole moment Q (Stone, IAEA, INDC(NDS)-0833, 2021). A site's number counts its element's sites in the structure's order.", "The gradients are those of the magnetic state, whose order, uneven filling of the orbitals or slight distortion can give a site a gradient or an asymmetry that the structure's symmetry forbids. Where it makes a site's atoms differ, the largest is given. An NQR line leaves out the hyperfine field of that order, which would split it."], "caution": "Some of these results are doubtful; see the notes after them.", "values": {"sites": {"La1": {"Vzz_1e21_V_per_m2": 13.6, "asymmetry": 0.45, "isotope": "139La", "quadrupole_coupling_size_MHz": 68.0, "highest_NQR_line_MHz": 14.3}, "La2": {"Vzz_1e21_V_per_m2": -7.21, "asymmetry": 0.42, "isotope": "139La", "quadrupole_coupling_size_MHz": 35.9, "highest_NQR_line_MHz": 7.55}, "La3": {"Vzz_1e21_V_per_m2": -8.51, "asymmetry": 0.51, "isotope": "139La", "quadrupole_coupling_size_MHz": 42.4, "highest_NQR_line_MHz": 8.84}, "Ag1": {"Vzz_1e21_V_per_m2": 10.9, "asymmetry": 0.55}, "Ag2": {"Vzz_1e21_V_per_m2": -5.66, "asymmetry": 0.05}, "Al1": {"Vzz_1e21_V_per_m2": 1.44, "asymmetry": 0.91, "Vzz_axis": "along b", "isotope": "27Al", "quadrupole_coupling_size_MHz": 5.1, "highest_NQR_line_MHz": 1.37}, "Al2": {"Vzz_1e21_V_per_m2": -0.88, "asymmetry": 0.37, "Vzz_axis": "along b", "isotope": "27Al", "quadrupole_coupling_size_MHz": 3.11, "highest_NQR_line_MHz": 0.908}}}, "structure": {"cell": {"a": 10.293, "b": 10.576, "c": 10.444}, "sites": [["La", "8l", 0, 0.3041, 0.2475], ["La", "8m", 0.2287, 0, 0.1728], ["La", "8n", 0.2678, 0.3227, 0], ["Ag", "4g", 0, 0.1374, 0], ["Ag", "4i", 0, 0, 0.3673], ["Al", "2b", 0, 0.5, 0.5], ["Al", "2d", 0.5, 0, 0.5]], "relaxed_in": "r²SCAN", "starting_structure": "a calculated one from the Alexandria database"}, "ground_state": {"method": "r²SCAN", "program": "dft", "energy_above_hull_meV_per_atom": 54, "magnetic_order": "ferromagnetic", "kind_of_order_is_decided_in_this_method": false}, "notes_on_the_results": {"notes": ["By Löwdin's projections, Al1's p orbital along the axis of Vzz holds 0.78 electrons, and the two across it 0.77 each on average; Al2's p orbital along the axis of Vzz holds 0.78 electrons, and the two across it 0.75 each on average. These counts move charge from anions to cations, so they compare only between sites with like neighbours, and to about 0.03 electron. In our tests an imbalance of under 0.2 electron followed the gradient poorly.", "At La1, La2, La3, Ag1 and Ag2, a coarser mesh of k-points may change the gradient by up to a quarter, or by 0.04 × 10²¹ V/m² where it is small.", "Where the asymmetry is near 1, Vzz's sign and axis say little.", "The remaining notes are on the crystal's structure and ground state.", "The magnetic order is undecided, since the lowest states are too close to rank with confidence. DFT often gives a metal weak moments that the real one lacks, so this one's may not be real."]}, "run_times": {"this_property": ["r²SCAN single point with electric field gradients, 2 runs (18 atoms, spin-polarised): 2.1 min (192 k-points) and 2.6 min (7×7×7 k-mesh) on 16 vCPUs (Intel Xeon).", "r²SCAN single point (18 atoms, 192 k-points, spin-polarised): 3.8 min on 16 vCPUs (Intel Xeon).", "Together these used 2.3 vCPU-hours."]}}